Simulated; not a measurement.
{"material": "amorphous Sc₀.₉Ba₀.₁O₁.₄₅ on 4H-SiC", "family": "amorphous insulators on GaN and silicon carbide", "design": {"channel": "4H-SiC", "host": "Sc", "guest": "Ba", "share": 0.1, "nitrogen": 0}, "what": "one periodic stack of amorphous Sc₀.₉Ba₀.₁O₁.₄₅ and 4H-SiC(0001), with two interfaces", "formula": "Ba4Sc36C120H24O70Si120", "method": "Quenched from the melt with the learned potential PET-MAD, and partly relaxed in r²SCAN with the channel's inner planes held. The barriers use this stack's line-up, HSE06 edges for the channel, and dielectric-dependent PBE0 edges for the vibrating glass. The channel is two mirrored halves, whose backs are capped with hydrogen and face each other across a gap.", "check_against_measurements": {"summary": "Barriers for holes were compared with 18 photoemission values from three groups, mostly of simple oxides on GaN. A change of insulator within one group's values was 0.63 eV off, against 1.03 eV for predicting no change, but among the metal oxides alone it was hardly better than predicting no change. Barriers for electrons failed the same check (1.6 eV off, no better than no change), and oxynitrides, the interface's own dipole and the other properties are unchecked.", "properties": {"barrier for holes": {"bar": "missed, with an error in a change of 0.63 eV, where 0.5 was allowed and predicting no change gives 1.03", "least_change_taken_as_resolved": "0.65 eV"}}, "failed": {"barrier for electrons": "an error in a change of 1.63 eV, against a bar of 0.50 and 1.60 for predicting no change"}}, "known_limit": "Against 12 measured cases on GaN and SiC, ten of this method's conduction edges were within about 0.8 eV, as often high as low. MgO's was about 3 eV too low, and that of an oxide of Al and Ti 1.5 eV too high. So a change in the barrier for electrons between insulators was no better than predicting none.", "caveats": ["By our own rule, a cell is partly crystallised if its cations' strongest Bragg peak is over half a perfect crystal's. Glassy ones have 0.15 to 0.4 of it, and some lie between.", "The hybrid's gaps of these glasses can miss those of real films by about 2 eV either way. Silica's is 9.9 eV against a measured 8.9 (Afanas'ev and Stesmans, 2000), and MgO's barriers on GaN are 2.3 eV for holes and 0.1 for electrons, against a measured 1.2 and 2.8 (Supardan and colleagues, 2019)."], "quench_ps": 13.8, "partly_crystallised": false, "strongest_bragg_peak_of_the_cations": 0.421, "barriers_ev": {"electrons": 0.558, "holes": 2.184}, "r2scan_gap_at_one_k_point_ev": 2.504, "largest_force_left_ev_angstrom": 0.078, "structure_from_learned_potential": {"lattice_angstrom": [[9.228, 5.328, 0.0], [-9.228, 5.328, 0.0], [0.0, 0.0, 43.925]], "sites_fractional": [["Si", 0.9969, 0.5039, 0.6238], ["Si", 0.1647, 0.837, 0.6232], ["Si", 0.997, 0.9986, 0.6247], ["Si", 0.1573, 0.3306, 0.6241], ["Si", 0.331, 0.6729, 0.6228], ["Si", 0.3322, 0.1708, 0.6237], ["Si", 0.4992, 0.5009, 0.6229], ["Si", 0.6624, 0.8349, 0.6246], ["Si", 0.4983, 0.0018, 0.6237], ["Si", 0.6651, 0.336, 0.6242], ["Si", 0.8293, 0.6681, 0.6242], ["Si", 0.8332, 0.1695, 0.625], ["C", 0.1641, 0.6694, 0.6091], ["C", 0.3325, 0.0034, 0.6096], ["C", 0.1637, 0.1674, 0.61], ["C", 0.3298, 0.501, 0.6108], ["C", 0.4985, 0.8365, 0.6092], ["C", 0.4992, 0.3354, 0.6093], ["C", 0.664, 0.6691, 0.6096], ["C", 0.8307, 0.001, 0.6105], ["C", 0.6651, 0.1686, 0.6103], ["C", 0.83, 0.5019, 0.6096], ["C", 0.9968, 0.8326, 0.6095], ["C", 0.9962, 0.3361, 0.6095], ["Si", 0.1661, 0.6671, 0.5664], ["Si", 0.3335, 0.0007, 0.5665], ["Si", 0.1659, 0.1665, 0.5669], ["Si", 0.3325, 0.4998, 0.5669], ["Si", 0.5001, 0.8341, 0.5664], ["Si", 0.5001, 0.3337, 0.5664], ["Si", 0.6665, 0.6674, 0.5666], ["Si", 0.8328, 0.0001, 0.5671], ["Si", 0.6667, 0.1671, 0.5669], ["Si", 0.8327, 0.5003, 0.5667], ["Si", 0.9993, 0.8329, 0.5667], ["Si", 0.9992, 0.3336, 0.5667], ["C", 0.1667, 0.5, 0.5524], ["C", 0.3333, 0.8333, 0.5524], ["C", 0.1667, 1.0, 0.5524], ["C", 0.3333, 0.3333, 0.5524], ["C", 0.5, 0.6667, 0.5524], ["C", 0.5, 0.1667, 0.5524], ["C", 0.6667, 0.5, 0.5524], ["C", 0.8333, 0.8333, 0.5524], ["C", 0.6667, 1.0, 0.5524], ["C", 0.8333, 0.3333, 0.5524], ["C", 0.0, 0.6667, 0.5524], ["C", 0.0, 0.1667, 0.5524], ["Si", 0.1667, 0.5, 0.5092], ["Si", 0.3333, 0.8333, 0.5092], ["Si", 0.1667, 1.0, 0.5092], ["Si", 0.3333, 0.3333, 0.5092], ["Si", 0.5, 0.6667, 0.5092], ["Si", 0.5, 0.1667, 0.5092], ["Si", 0.6667, 0.5, 0.5092], ["Si", 0.8333, 0.8333, 0.5092], ["Si", 0.6667, 1.0, 0.5092], ["Si", 0.8333, 0.3333, 0.5092], ["Si", 0.0, 0.6667, 0.5092], ["Si", 0.0, 0.1667, 0.5092], ["C", 0.1667, 0.6667, 0.4949], ["C", 0.3333, 0.0, 0.4949], ["C", 0.1667, 0.1667, 0.4949], ["C", 0.3333, 0.5, 0.4949], ["C", 0.5, 0.8333, 0.4949], ["C", 0.5, 0.3333, 0.4949], ["C", 0.6667, 0.6667, 0.4949], ["C", 0.8333, 0.0, 0.4949], ["C", 0.6667, 0.1667, 0.4949], ["C", 0.8333, 0.5, 0.4949], ["C", 0.0, 0.8333, 0.4949], ["C", 0.0, 0.3333, 0.4949], ["Si", 0.1667, 0.6667, 0.4519], ["Si", 0.3333, 0.0, 0.4519], ["Si", 0.1667, 0.1667, 0.4519], ["Si", 0.3333, 0.5, 0.4519], ["Si", 0.5, 0.8333, 0.4519], ["Si", 0.5, 0.3333, 0.4519], ["Si", 0.6667, 0.6667, 0.4519], ["Si", 0.8333, 0.0, 0.4519], ["Si", 0.6667, 0.1667, 0.4519], ["Si", 0.8333, 0.5, 0.4519], ["Si", 0.0, 0.8333, 0.4519], ["Si", 0.0, 0.3333, 0.4519], ["C", 1.0, 0.5, 0.4377], ["C", 0.1667, 0.8333, 0.4377], ["C", 0.0, 0.0, 0.4377], ["C", 0.1667, 0.3333, 0.4377], ["C", 0.3333, 0.6667, 0.4377], ["C", 0.3333, 0.1667, 0.4377], ["C", 0.5, 0.5, 0.4377], ["C", 0.6667, 0.8333, 0.4377], ["C", 0.5, 1.0, 0.4377], ["C", 0.6667, 0.3333, 0.4377], ["C", 0.8333, 0.6667, 0.4377], ["C", 0.8333, 0.1667, 0.4377], ["Si", 1.0, 0.5, 0.3946], ["Si", 0.1667, 0.8333, 0.3946], ["Si", 0.0, 0.0, 0.3946], ["Si", 0.1667, 0.3333, 0.3946], ["Si", 0.3333, 0.6667, 0.3946], ["Si", 0.3333, 0.1667, 0.3946], ["Si", 0.5, 0.5, 0.3946], ["Si", 0.6667, 0.8333, 0.3946], ["Si", 0.5, 1.0, 0.3946], ["Si", 0.6667, 0.3333, 0.3946], ["Si", 0.8333, 0.6667, 0.3946], ["Si", 0.8333, 0.1667, 0.3946], ["C", 0.1667, 0.6667, 0.3802], ["C", 0.3333, 0.0, 0.3802], ["C", 0.1667, 0.1667, 0.3802], ["C", 0.3333, 0.5, 0.3802], ["C", 0.5, 0.8333, 0.3802], ["C", 0.5, 0.3333, 0.3802], ["C", 0.6667, 0.6667, 0.3802], ["C", 0.8333, 0.0, 0.3802], ["C", 0.6667, 0.1667, 0.3802], ["C", 0.8333, 0.5, 0.3802], ["C", 0.0, 0.8333, 0.3802], ["C", 0.0, 0.3333, 0.3802], ["H", 0.1667, 0.6667, 0.3559], ["H", 0.3333, 0.0, 0.3559], ["H", 0.1667, 0.1667, 0.3559], ["H", 0.3333, 0.5, 0.3559], ["H", 0.5, 0.8333, 0.3559], ["H", 0.5, 0.3333, 0.3559], ["H", 0.6667, 0.6667, 0.3559], ["H", 0.8333, 0.0, 0.3559], ["H", 0.6667, 0.1667, 0.3559], ["H", 0.8333, 0.5, 0.3559], ["H", 0.0, 0.8333, 0.3559], ["H", 0.0, 0.3333, 0.3559], ["Si", 0.0077, 0.5079, 0.9993], ["Si", 0.1739, 0.837, 0.9998], ["Si", 0.0029, 0.0012, 0.9991], ["Si", 0.1702, 0.3357, 0.9988], ["Si", 0.3372, 0.6704, 0.9994], ["Si", 0.3386, 0.1685, 0.9996], ["Si", 0.5008, 0.5024, 0.9993], ["Si", 0.6713, 0.838, 0.9991], ["Si", 0.5069, 0.0035, 0.9999], ["Si", 0.6711, 0.3379, 0.9991], ["Si", 0.8364, 0.6684, 0.9993], ["Si", 0.839, 0.1711, 0.9995], ["C", 0.1728, 0.6721, 0.0146], ["C", 0.3386, 0.0037, 0.0142], ["C", 0.1698, 0.1679, 0.0131], ["C", 0.3353, 0.5016, 0.0138], ["C", 0.505, 0.8358, 0.0139], ["C", 0.5026, 0.3365, 0.0135], ["C", 0.6687, 0.6688, 0.0132], ["C", 0.8376, 0.0027, 0.0137], ["C", 0.6723, 0.1715, 0.0138], ["C", 0.8369, 0.5034, 0.0138], ["C", 0.0037, 0.8354, 0.0134], ["C", 0.0051, 0.3373, 0.0135], ["Si", 0.1678, 0.6677, 0.0572], ["Si", 0.3341, 0.0005, 0.0572], ["Si", 0.1671, 0.1668, 0.0568], ["Si", 0.3335, 0.5001, 0.057], ["Si", 0.5009, 0.8336, 0.057], ["Si", 0.5004, 0.3338, 0.057], ["Si", 0.6668, 0.6669, 0.0569], ["Si", 0.8339, 0.0004, 0.057], ["Si", 0.6679, 0.1678, 0.057], ["Si", 0.8339, 0.5005, 0.0569], ["Si", 0.0005, 0.8335, 0.0569], ["Si", 0.0011, 0.3341, 0.0568], ["C", 0.1667, 0.5, 0.0715], ["C", 0.3333, 0.8333, 0.0715], ["C", 0.1667, 1.0, 0.0715], ["C", 0.3333, 0.3333, 0.0715], ["C", 0.5, 0.6667, 0.0715], ["C", 0.5, 0.1667, 0.0715], ["C", 0.6667, 0.5, 0.0715], ["C", 0.8333, 0.8333, 0.0715], ["C", 0.6667, 1.0, 0.0715], ["C", 0.8333, 0.3333, 0.0715], ["C", 0.0, 0.6667, 0.0715], ["C", 0.0, 0.1667, 0.0715], ["Si", 0.1667, 0.5, 0.1146], ["Si", 0.3333, 0.8333, 0.1146], ["Si", 0.1667, 1.0, 0.1146], ["Si", 0.3333, 0.3333, 0.1146], ["Si", 0.5, 0.6667, 0.1146], ["Si", 0.5, 0.1667, 0.1146], ["Si", 0.6667, 0.5, 0.1146], ["Si", 0.8333, 0.8333, 0.1146], ["Si", 0.6667, 1.0, 0.1146], ["Si", 0.8333, 0.3333, 0.1146], ["Si", 0.0, 0.6667, 0.1146], ["Si", 0.0, 0.1667, 0.1146], ["C", 0.1667, 0.6667, 0.129], ["C", 0.3333, 0.0, 0.129], ["C", 0.1667, 0.1667, 0.129], ["C", 0.3333, 0.5, 0.129], ["C", 0.5, 0.8333, 0.129], ["C", 0.5, 0.3333, 0.129], ["C", 0.6667, 0.6667, 0.129], ["C", 0.8333, 0.0, 0.129], ["C", 0.6667, 0.1667, 0.129], ["C", 0.8333, 0.5, 0.129], ["C", 0.0, 0.8333, 0.129], ["C", 0.0, 0.3333, 0.129], ["Si", 0.1667, 0.6667, 0.172], ["Si", 0.3333, 0.0, 0.172], ["Si", 0.1667, 0.1667, 0.172], ["Si", 0.3333, 0.5, 0.172], ["Si", 0.5, 0.8333, 0.172], ["Si", 0.5, 0.3333, 0.172], ["Si", 0.6667, 0.6667, 0.172], ["Si", 0.8333, 0.0, 0.172], ["Si", 0.6667, 0.1667, 0.172], ["Si", 0.8333, 0.5, 0.172], ["Si", 0.0, 0.8333, 0.172], ["Si", 0.0, 0.3333, 0.172], ["C", 1.0, 0.5, 0.1862], ["C", 0.1667, 0.8333, 0.1862], ["C", 0.0, 0.0, 0.1862], ["C", 0.1667, 0.3333, 0.1862], ["C", 0.3333, 0.6667, 0.1862], ["C", 0.3333, 0.1667, 0.1862], ["C", 0.5, 0.5, 0.1862], ["C", 0.6667, 0.8333, 0.1862], ["C", 0.5, 1.0, 0.1862], ["C", 0.6667, 0.3333, 0.1862], ["C", 0.8333, 0.6667, 0.1862], ["C", 0.8333, 0.1667, 0.1862], ["Si", 1.0, 0.5, 0.2293], ["Si", 0.1667, 0.8333, 0.2293], ["Si", 0.0, 0.0, 0.2293], ["Si", 0.1667, 0.3333, 0.2293], ["Si", 0.3333, 0.6667, 0.2293], ["Si", 0.3333, 0.1667, 0.2293], ["Si", 0.5, 0.5, 0.2293], ["Si", 0.6667, 0.8333, 0.2293], ["Si", 0.5, 1.0, 0.2293], ["Si", 0.6667, 0.3333, 0.2293], ["Si", 0.8333, 0.6667, 0.2293], ["Si", 0.8333, 0.1667, 0.2293], ["C", 0.1667, 0.6667, 0.2436], ["C", 0.3333, 0.0, 0.2436], ["C", 0.1667, 0.1667, 0.2436], ["C", 0.3333, 0.5, 0.2436], ["C", 0.5, 0.8333, 0.2436], ["C", 0.5, 0.3333, 0.2436], ["C", 0.6667, 0.6667, 0.2436], ["C", 0.8333, 0.0, 0.2436], ["C", 0.6667, 0.1667, 0.2436], ["C", 0.8333, 0.5, 0.2436], ["C", 0.0, 0.8333, 0.2436], ["C", 0.0, 0.3333, 0.2436], ["H", 0.1667, 0.6667, 0.268], ["H", 0.3333, 0.0, 0.268], ["H", 0.1667, 0.1667, 0.268], ["H", 0.3333, 0.5, 0.268], ["H", 0.5, 0.8333, 0.268], ["H", 0.5, 0.3333, 0.268], ["H", 0.6667, 0.6667, 0.268], ["H", 0.8333, 0.0, 0.268], ["H", 0.6667, 0.1667, 0.268], ["H", 0.8333, 0.5, 0.268], ["H", 0.0, 0.8333, 0.268], ["H", 0.0, 0.3333, 0.268], ["O", 0.7201, 0.0449, 0.8989], ["O", 0.8423, 0.8148, 0.9067], ["Sc", 0.3167, 0.498, 0.681], ["O", 0.5614, 0.0007, 0.8471], ["Sc", 0.2394, 0.9115, 0.7564], ["O", 0.9218, 0.7807, 0.8435], ["O", 0.6664, 0.3438, 0.9619], ["O", 0.1854, 0.0129, 0.7201], ["O", 0.9902, 0.6895, 0.711], ["O", 0.9551, 0.2492, 0.8516], ["Sc", 0.6573, 0.6725, 0.6901], ["Sc", 0.2876, 0.5019, 0.746], ["O", 0.8359, 0.333, 0.712], ["O", 0.3316, 0.3439, 0.9068], ["Sc", 0.4026, 0.5442, 0.8082], ["O", 0.9727, 0.0878, 0.7822], ["O", 0.0179, 0.1362, 0.9036], ["Sc", 0.7132, 0.7472, 0.822], ["O", 0.4971, 0.4961, 0.6611], ["Sc", 0.6794, 0.3953, 0.8225], ["O", 0.8442, 0.1671, 0.9621], ["O", 0.0778, 0.7801, 0.7812], ["Sc", 0.7989, 0.9571, 0.7508], ["O", 0.4756, 0.2508, 0.82], ["O", 0.9965, 0.987, 0.6609], ["O", 0.3451, 0.1792, 0.6609], ["Sc", 0.9885, 0.9047, 0.7006], ["O", 0.7609, 0.2444, 0.8155], ["O", 0.792, 0.4135, 0.8631], ["Sc", 0.5158, 0.3287, 0.9324], ["O", 0.6602, 0.0068, 0.7184], ["Ba", 0.0422, 0.5434, 0.8005], ["Sc", 0.5553, 0.8657, 0.8801], ["O", 0.322, 0.8467, 0.714], ["Sc", 0.286, 0.2287, 0.8121], ["O", 0.0039, 0.0017, 0.9606], ["O", 0.1824, 0.8488, 0.9623], ["Sc", 0.1945, 0.6801, 0.8829], ["Sc", 0.8297, 0.0194, 0.9336], ["O", 0.7717, 0.4828, 0.7827], ["Sc", 0.3136, 0.5153, 0.9344], ["O", 0.9951, 0.5207, 0.6609], ["Sc", 0.3253, 0.0135, 0.6886], ["O", 0.9715, 0.0853, 0.7198], ["O", 0.4995, 0.5045, 0.9607], ["Sc", 0.5, 0.8429, 0.6958], ["O", 0.8021, 0.9439, 0.8442], ["O", 0.4995, 0.0002, 0.6619], ["O", 0.3218, 0.6396, 0.7826], ["Ba", 0.8742, 0.3728, 0.9246], ["O", 0.1248, 0.0824, 0.841], ["O", 0.2118, 0.0705, 0.7797], ["O", 0.7905, 0.7958, 0.7231], ["Sc", 0.484, 0.5116, 0.8757], ["Sc", 0.6687, 0.6745, 0.9353], ["Sc", 0.8232, 0.6126, 0.8761], ["O", 0.6729, 0.9579, 0.7869], ["O", 0.4933, 0.1675, 0.9078], ["Sc", 0.0162, 0.8069, 0.9337], ["O", 0.5089, 0.0024, 0.9633], ["O", 0.8366, 0.1782, 0.662], ["O", 0.6655, 0.339, 0.662], ["Sc", 0.176, 0.159, 0.9333], ["O", 0.1451, 0.331, 0.6613], ["O", 0.1674, 0.9848, 0.9103], ["Sc", 0.9604, 0.9605, 0.8714], ["O", 0.1754, 0.5189, 0.7077], ["Sc", 0.7388, 0.6209, 0.7588], ["O", 0.3128, 0.3982, 0.8442], ["Sc", 0.834, 0.5076, 0.6919], ["O", 0.0176, 0.5224, 0.9631], ["O", 0.814, 0.6628, 0.6617], ["O", 0.2981, 0.3642, 0.7798], ["Sc", 0.6774, 0.1679, 0.6887], ["Ba", 0.3406, 0.0339, 0.8606], ["Sc", 0.3693, 0.9867, 0.934], ["O", 0.6857, 0.8448, 0.961], ["O", 0.6439, 0.8217, 0.6619], ["Sc", 0.1449, 0.1809, 0.7492], ["O", 0.0088, 0.6672, 0.9], ["Sc", 0.1368, 0.3076, 0.8737], ["O", 0.338, 0.664, 0.9625], ["Sc", 0.4523, 0.8511, 0.8105], ["O", 0.1769, 0.4898, 0.8966], ["O", 0.5006, 0.1722, 0.7107], ["Sc", 0.7472, 0.198, 0.8618], ["Sc", 0.0031, 0.2942, 0.7042], ["O", 0.8357, 0.6773, 0.9615], ["O", 0.4033, 0.9579, 0.7826], ["O", 0.3707, 0.8506, 0.9], ["Sc", 0.0282, 0.915, 0.8028], ["O", 0.644, 0.5094, 0.9056], ["O", 0.3436, 0.1682, 0.9611], ["Sc", 0.1522, 0.6805, 0.6904], ["O", 0.5812, 0.6036, 0.7856], ["O", 0.4745, 0.6545, 0.7115], ["Ba", 0.6275, 0.1812, 0.7636], ["O", 0.5125, 0.7117, 0.8399], ["O", 0.1806, 0.3327, 0.9608], ["Sc", 0.4777, 0.3336, 0.695], ["O", 0.6482, 0.5543, 0.8453], ["O", 0.0817, 0.3375, 0.7477], ["O", 0.1745, 0.8461, 0.6605], ["O", 0.2472, 0.7393, 0.8408], ["O", 0.6589, 0.5028, 0.7147], ["O", 0.8362, 0.8114, 0.7825], ["Sc", 0.8451, 0.1013, 0.8133], ["O", 0.5054, 0.6654, 0.9052], ["O", 0.3303, 0.6825, 0.6604], ["O", 0.3176, 0.3553, 0.7151]]}, "structure_after_r2scan": {"lattice_angstrom": [[9.228, 5.328, 0.0], [-9.228, 5.328, 0.0], [0.0, 0.0, 43.925]], "sites_fractional": [["Si", 0.997, 0.5021, 0.624], ["Si", 0.1644, 0.8353, 0.6235], ["Si", 0.9975, 0.9976, 0.6248], ["Si", 0.1575, 0.3288, 0.6243], ["Si", 0.3312, 0.671, 0.6231], ["Si", 0.3321, 0.1689, 0.6239], ["Si", 0.4992, 0.4991, 0.6231], ["Si", 0.6626, 0.8331, 0.6248], ["Si", 0.4982, 0.9999, 0.6239], ["Si", 0.6651, 0.3343, 0.6244], ["Si", 0.8301, 0.6674, 0.6245], ["Si", 0.8338, 0.1678, 0.625], ["C", 0.1644, 0.6681, 0.6095], ["C", 0.3324, 0.0016, 0.6098], ["C", 0.1641, 0.1662, 0.6101], ["C", 0.33, 0.4996, 0.611], ["C", 0.4986, 0.8348, 0.6095], ["C", 0.4992, 0.3339, 0.6095], ["C", 0.6642, 0.6675, 0.6099], ["C", 0.831, 0.9996, 0.6107], ["C", 0.6655, 0.1671, 0.6105], ["C", 0.8304, 0.5008, 0.61], ["C", 0.9971, 0.8318, 0.6097], ["C", 0.9967, 0.3347, 0.6097], ["Si", 0.166, 0.6668, 0.5665], ["Si", 0.3332, 0.0003, 0.5667], ["Si", 0.166, 0.1663, 0.5669], ["Si", 0.3325, 0.4997, 0.567], ["Si", 0.5, 0.8338, 0.5665], ["Si", 0.5001, 0.3333, 0.5665], ["Si", 0.6665, 0.667, 0.5667], ["Si", 0.8328, 0.9998, 0.5672], ["Si", 0.6666, 0.1667, 0.567], ["Si", 0.8327, 0.5001, 0.5668], ["Si", 0.9992, 0.8327, 0.5668], ["Si", 0.9992, 0.3333, 0.5668], ["C", 0.1667, 0.5, 0.5524], ["C", 0.3333, 0.8333, 0.5524], ["C", 0.1667, 1.0, 0.5524], ["C", 0.3333, 0.3333, 0.5524], ["C", 0.5, 0.6667, 0.5524], ["C", 0.5, 0.1667, 0.5524], ["C", 0.6667, 0.5, 0.5524], ["C", 0.8333, 0.8333, 0.5524], ["C", 0.6667, 1.0, 0.5524], ["C", 0.8333, 0.3333, 0.5524], ["C", 0.0, 0.6667, 0.5524], ["C", 0.0, 0.1667, 0.5524], ["Si", 0.1667, 0.5, 0.5092], ["Si", 0.3333, 0.8333, 0.5092], ["Si", 0.1667, 1.0, 0.5092], ["Si", 0.3333, 0.3333, 0.5092], ["Si", 0.5, 0.6667, 0.5092], ["Si", 0.5, 0.1667, 0.5092], ["Si", 0.6667, 0.5, 0.5092], ["Si", 0.8333, 0.8333, 0.5092], ["Si", 0.6667, 1.0, 0.5092], ["Si", 0.8333, 0.3333, 0.5092], ["Si", 0.0, 0.6667, 0.5092], ["Si", 0.0, 0.1667, 0.5092], ["C", 0.1667, 0.6667, 0.4949], ["C", 0.3333, 0.0, 0.4949], ["C", 0.1667, 0.1667, 0.4949], ["C", 0.3333, 0.5, 0.4949], ["C", 0.5, 0.8333, 0.4949], ["C", 0.5, 0.3333, 0.4949], ["C", 0.6667, 0.6667, 0.4949], ["C", 0.8333, 0.0, 0.4949], ["C", 0.6667, 0.1667, 0.4949], ["C", 0.8333, 0.5, 0.4949], ["C", 0.0, 0.8333, 0.4949], ["C", 0.0, 0.3333, 0.4949], ["Si", 0.1667, 0.6667, 0.4519], ["Si", 0.3333, 0.0, 0.4519], ["Si", 0.1667, 0.1667, 0.4519], ["Si", 0.3333, 0.5, 0.4519], ["Si", 0.5, 0.8333, 0.4519], ["Si", 0.5, 0.3333, 0.4519], ["Si", 0.6667, 0.6667, 0.4519], ["Si", 0.8333, 0.0, 0.4519], ["Si", 0.6667, 0.1667, 0.4519], ["Si", 0.8333, 0.5, 0.4519], ["Si", 0.0, 0.8333, 0.4519], ["Si", 0.0, 0.3333, 0.4519], ["C", 1.0, 0.5, 0.4377], ["C", 0.1667, 0.8333, 0.4377], ["C", 0.0, 0.0, 0.4377], ["C", 0.1667, 0.3333, 0.4377], ["C", 0.3333, 0.6667, 0.4377], ["C", 0.3333, 0.1667, 0.4377], ["C", 0.5, 0.5, 0.4377], ["C", 0.6667, 0.8333, 0.4377], ["C", 0.5, 1.0, 0.4377], ["C", 0.6667, 0.3333, 0.4377], ["C", 0.8333, 0.6667, 0.4377], ["C", 0.8333, 0.1667, 0.4377], ["Si", 1.0, 0.5, 0.3946], ["Si", 0.1667, 0.8333, 0.3946], ["Si", 0.0, 0.0, 0.3946], ["Si", 0.1667, 0.3333, 0.3946], ["Si", 0.3333, 0.6667, 0.3946], ["Si", 0.3333, 0.1667, 0.3946], ["Si", 0.5, 0.5, 0.3946], ["Si", 0.6667, 0.8333, 0.3946], ["Si", 0.5, 1.0, 0.3946], ["Si", 0.6667, 0.3333, 0.3946], ["Si", 0.8333, 0.6667, 0.3946], ["Si", 0.8333, 0.1667, 0.3946], ["C", 0.1667, 0.6667, 0.3802], ["C", 0.3333, 0.0, 0.3802], ["C", 0.1667, 0.1667, 0.3802], ["C", 0.3333, 0.5, 0.3802], ["C", 0.5, 0.8333, 0.3802], ["C", 0.5, 0.3333, 0.3802], ["C", 0.6667, 0.6667, 0.3802], ["C", 0.8333, 0.0, 0.3802], ["C", 0.6667, 0.1667, 0.3802], ["C", 0.8333, 0.5, 0.3802], ["C", 0.0, 0.8333, 0.3802], ["C", 0.0, 0.3333, 0.3802], ["H", 0.1667, 0.6667, 0.3559], ["H", 0.3333, 0.0, 0.3559], ["H", 0.1667, 0.1667, 0.3559], ["H", 0.3333, 0.5, 0.3559], ["H", 0.5, 0.8333, 0.3559], ["H", 0.5, 0.3333, 0.3559], ["H", 0.6667, 0.6667, 0.3559], ["H", 0.8333, 0.0, 0.3559], ["H", 0.6667, 0.1667, 0.3559], ["H", 0.8333, 0.5, 0.3559], ["H", 0.0, 0.8333, 0.3559], ["H", 0.0, 0.3333, 0.3559], ["Si", 0.0047, 0.5035, 0.9994], ["Si", 0.1715, 0.8329, 0.0002], ["Si", 0.0005, 0.9971, 0.9996], ["Si", 0.1679, 0.3311, 0.9993], ["Si", 0.3346, 0.6661, 0.9995], ["Si", 0.3363, 0.1643, 0.0], ["Si", 0.4989, 0.4981, 0.9998], ["Si", 0.6685, 0.8336, 0.9995], ["Si", 0.504, 0.9998, 0.0], ["Si", 0.6691, 0.3336, 0.9997], ["Si", 0.8339, 0.6643, 0.9999], ["Si", 0.8362, 0.1662, 0.9997], ["C", 0.1705, 0.668, 0.0146], ["C", 0.3365, 1.0, 0.0145], ["C", 0.1679, 0.1641, 0.0134], ["C", 0.3336, 0.4981, 0.014], ["C", 0.5025, 0.8323, 0.0139], ["C", 0.5008, 0.3327, 0.0138], ["C", 0.6667, 0.6654, 0.0135], ["C", 0.8353, 0.9988, 0.0139], ["C", 0.6701, 0.1675, 0.0139], ["C", 0.835, 0.4998, 0.0141], ["C", 0.0017, 0.8318, 0.0136], ["C", 0.0026, 0.3334, 0.0135], ["Si", 0.1674, 0.667, 0.0572], ["Si", 0.3338, 0.9999, 0.0573], ["Si", 0.1667, 0.166, 0.057], ["Si", 0.3331, 0.4995, 0.0571], ["Si", 0.5004, 0.833, 0.057], ["Si", 0.4999, 0.3332, 0.0571], ["Si", 0.6663, 0.6662, 0.057], ["Si", 0.8335, 0.9997, 0.0571], ["Si", 0.6675, 0.167, 0.057], ["Si", 0.8336, 0.4999, 0.057], ["Si", 0.0002, 0.8329, 0.057], ["Si", 0.0005, 0.3334, 0.0568], ["C", 0.1667, 0.5, 0.0715], ["C", 0.3333, 0.8333, 0.0715], ["C", 0.1667, 1.0, 0.0715], ["C", 0.3333, 0.3333, 0.0715], ["C", 0.5, 0.6667, 0.0715], ["C", 0.5, 0.1667, 0.0715], ["C", 0.6667, 0.5, 0.0715], ["C", 0.8333, 0.8333, 0.0715], ["C", 0.6667, 1.0, 0.0715], ["C", 0.8333, 0.3333, 0.0715], ["C", 0.0, 0.6667, 0.0715], ["C", 0.0, 0.1667, 0.0715], ["Si", 0.1667, 0.5, 0.1146], ["Si", 0.3333, 0.8333, 0.1146], ["Si", 0.1667, 1.0, 0.1146], ["Si", 0.3333, 0.3333, 0.1146], ["Si", 0.5, 0.6667, 0.1146], ["Si", 0.5, 0.1667, 0.1146], ["Si", 0.6667, 0.5, 0.1146], ["Si", 0.8333, 0.8333, 0.1146], ["Si", 0.6667, 1.0, 0.1146], ["Si", 0.8333, 0.3333, 0.1146], ["Si", 0.0, 0.6667, 0.1146], ["Si", 0.0, 0.1667, 0.1146], ["C", 0.1667, 0.6667, 0.129], ["C", 0.3333, 0.0, 0.129], ["C", 0.1667, 0.1667, 0.129], ["C", 0.3333, 0.5, 0.129], ["C", 0.5, 0.8333, 0.129], ["C", 0.5, 0.3333, 0.129], ["C", 0.6667, 0.6667, 0.129], ["C", 0.8333, 0.0, 0.129], ["C", 0.6667, 0.1667, 0.129], ["C", 0.8333, 0.5, 0.129], ["C", 0.0, 0.8333, 0.129], ["C", 0.0, 0.3333, 0.129], ["Si", 0.1667, 0.6667, 0.172], ["Si", 0.3333, 0.0, 0.172], ["Si", 0.1667, 0.1667, 0.172], ["Si", 0.3333, 0.5, 0.172], ["Si", 0.5, 0.8333, 0.172], ["Si", 0.5, 0.3333, 0.172], ["Si", 0.6667, 0.6667, 0.172], ["Si", 0.8333, 0.0, 0.172], ["Si", 0.6667, 0.1667, 0.172], ["Si", 0.8333, 0.5, 0.172], ["Si", 0.0, 0.8333, 0.172], ["Si", 0.0, 0.3333, 0.172], ["C", 1.0, 0.5, 0.1862], ["C", 0.1667, 0.8333, 0.1862], ["C", 0.0, 0.0, 0.1862], ["C", 0.1667, 0.3333, 0.1862], ["C", 0.3333, 0.6667, 0.1862], ["C", 0.3333, 0.1667, 0.1862], ["C", 0.5, 0.5, 0.1862], ["C", 0.6667, 0.8333, 0.1862], ["C", 0.5, 1.0, 0.1862], ["C", 0.6667, 0.3333, 0.1862], ["C", 0.8333, 0.6667, 0.1862], ["C", 0.8333, 0.1667, 0.1862], ["Si", 1.0, 0.5, 0.2293], ["Si", 0.1667, 0.8333, 0.2293], ["Si", 0.0, 0.0, 0.2293], ["Si", 0.1667, 0.3333, 0.2293], ["Si", 0.3333, 0.6667, 0.2293], ["Si", 0.3333, 0.1667, 0.2293], ["Si", 0.5, 0.5, 0.2293], ["Si", 0.6667, 0.8333, 0.2293], ["Si", 0.5, 1.0, 0.2293], ["Si", 0.6667, 0.3333, 0.2293], ["Si", 0.8333, 0.6667, 0.2293], ["Si", 0.8333, 0.1667, 0.2293], ["C", 0.1667, 0.6667, 0.2436], ["C", 0.3333, 0.0, 0.2436], ["C", 0.1667, 0.1667, 0.2436], ["C", 0.3333, 0.5, 0.2436], ["C", 0.5, 0.8333, 0.2436], ["C", 0.5, 0.3333, 0.2436], ["C", 0.6667, 0.6667, 0.2436], ["C", 0.8333, 0.0, 0.2436], ["C", 0.6667, 0.1667, 0.2436], ["C", 0.8333, 0.5, 0.2436], ["C", 0.0, 0.8333, 0.2436], ["C", 0.0, 0.3333, 0.2436], ["H", 0.1667, 0.6667, 0.268], ["H", 0.3333, 0.0, 0.268], ["H", 0.1667, 0.1667, 0.268], ["H", 0.3333, 0.5, 0.268], ["H", 0.5, 0.8333, 0.268], ["H", 0.5, 0.3333, 0.268], ["H", 0.6667, 0.6667, 0.268], ["H", 0.8333, 0.0, 0.268], ["H", 0.6667, 0.1667, 0.268], ["H", 0.8333, 0.5, 0.268], ["H", 0.0, 0.8333, 0.268], ["H", 0.0, 0.3333, 0.268], ["O", 0.7123, 0.0275, 0.8983], ["O", 0.8365, 0.8088, 0.9076], ["Sc", 0.3173, 0.4944, 0.6814], ["O", 0.553, 0.9856, 0.8465], ["Sc", 0.2394, 0.909, 0.7571], ["O", 0.9163, 0.7711, 0.8444], ["O", 0.6635, 0.3367, 0.9625], ["O", 0.1828, 0.0054, 0.7204], ["O", 0.9909, 0.6834, 0.7114], ["O", 0.9466, 0.2351, 0.8523], ["Sc", 0.657, 0.6686, 0.69], ["Sc", 0.2862, 0.4969, 0.7463], ["O", 0.8348, 0.3279, 0.7122], ["O", 0.3287, 0.3318, 0.9079], ["Sc", 0.3948, 0.5396, 0.8093], ["O", 0.972, 0.0804, 0.7819], ["O", 0.0124, 0.125, 0.9042], ["Sc", 0.7104, 0.7338, 0.8224], ["O", 0.4973, 0.4933, 0.6614], ["Sc", 0.6713, 0.3816, 0.8239], ["O", 0.8403, 0.1575, 0.9623], ["O", 0.0803, 0.7793, 0.7828], ["Sc", 0.8005, 0.9537, 0.7494], ["O", 0.4663, 0.2398, 0.8241], ["O", 0.9983, 0.9874, 0.6611], ["O", 0.3447, 0.1753, 0.6612], ["Sc", 0.9881, 0.8958, 0.6996], ["O", 0.7524, 0.2324, 0.8162], ["O", 0.7833, 0.3984, 0.8644], ["Sc", 0.5114, 0.3154, 0.933], ["O", 0.6606, 0.0027, 0.7183], ["Ba", 0.0413, 0.543, 0.8027], ["Sc", 0.5439, 0.8481, 0.8797], ["O", 0.322, 0.8426, 0.7142], ["Sc", 0.2815, 0.2226, 0.8134], ["O", 0.0002, 0.9943, 0.9611], ["O", 0.1784, 0.8432, 0.9626], ["Sc", 0.1803, 0.6594, 0.8867], ["Sc", 0.8241, 0.008, 0.9338], ["O", 0.7637, 0.4763, 0.7842], ["Sc", 0.3108, 0.5046, 0.9356], ["O", 0.9953, 0.5158, 0.6613], ["Sc", 0.3241, 0.009, 0.6888], ["O", 0.971, 0.0789, 0.7196], ["O", 0.4959, 0.4974, 0.9613], ["Sc", 0.4996, 0.8387, 0.6954], ["O", 0.8007, 0.9359, 0.8424], ["O", 0.4987, 0.9968, 0.6621], ["O", 0.3232, 0.6398, 0.7826], ["Ba", 0.8665, 0.3604, 0.9257], ["O", 0.1191, 0.0745, 0.8415], ["O", 0.2108, 0.0665, 0.7803], ["O", 0.7911, 0.7898, 0.7231], ["Sc", 0.4781, 0.4902, 0.8771], ["Sc", 0.6638, 0.665, 0.9358], ["Sc", 0.8183, 0.5997, 0.8768], ["O", 0.6752, 0.9596, 0.7855], ["O", 0.4878, 0.1557, 0.9072], ["Sc", 0.0103, 0.7999, 0.9346], ["O", 0.5041, 0.9986, 0.9634], ["O", 0.8371, 0.1755, 0.6622], ["O", 0.6649, 0.3362, 0.6623], ["Sc", 0.1715, 0.1492, 0.9339], ["O", 0.1464, 0.3282, 0.6616], ["O", 0.1634, 0.9753, 0.9107], ["Sc", 0.9526, 0.9512, 0.8715], ["O", 0.1749, 0.5134, 0.708], ["Sc", 0.7309, 0.6121, 0.7593], ["O", 0.306, 0.3914, 0.8452], ["Sc", 0.8345, 0.5037, 0.6919], ["O", 0.0123, 0.5161, 0.9632], ["O", 0.8171, 0.6633, 0.6623], ["O", 0.2906, 0.359, 0.7809], ["Sc", 0.6766, 0.1637, 0.6884], ["Ba", 0.3229, 0.0021, 0.8591], ["Sc", 0.3643, 0.9757, 0.9335], ["O", 0.681, 0.836, 0.9614], ["O", 0.6436, 0.8183, 0.6622], ["Sc", 0.1452, 0.1759, 0.7491], ["O", 0.9973, 0.6541, 0.9022], ["Sc", 0.129, 0.296, 0.8745], ["O", 0.3349, 0.6569, 0.9626], ["Sc", 0.4774, 0.8575, 0.8063], ["O", 0.164, 0.4692, 0.8996], ["O", 0.4994, 0.1679, 0.711], ["Sc", 0.7353, 0.1815, 0.8622], ["Sc", 0.0025, 0.2882, 0.7032], ["O", 0.8309, 0.6713, 0.9622], ["O", 0.4073, 0.9609, 0.7828], ["O", 0.3644, 0.836, 0.9003], ["Sc", 0.0228, 0.9105, 0.803], ["O", 0.6418, 0.4985, 0.9067], ["O", 0.3398, 0.1614, 0.9615], ["Sc", 0.153, 0.6757, 0.6905], ["O", 0.5741, 0.5949, 0.7866], ["O", 0.4747, 0.6509, 0.7119], ["Ba", 0.6345, 0.1859, 0.7626], ["O", 0.5127, 0.7105, 0.8388], ["O", 0.1779, 0.3243, 0.9615], ["Sc", 0.4781, 0.3292, 0.6945], ["O", 0.6434, 0.543, 0.8464], ["O", 0.0798, 0.3291, 0.747], ["O", 0.1718, 0.8422, 0.6611], ["O", 0.2123, 0.7028, 0.8446], ["O", 0.6586, 0.4981, 0.715], ["O", 0.8305, 0.8023, 0.7827], ["Sc", 0.8481, 0.099, 0.8132], ["O", 0.4984, 0.649, 0.9047], ["O", 0.3303, 0.6786, 0.6609], ["O", 0.32, 0.3523, 0.7157]]}, "definitions": "The barrier for holes is the channel's valence edge less the insulator's, and that for electrons is the insulator's conduction edge less the channel's. By our own rule, the glass's valence edge passes over one filled level for every 20 anions, which in oxides usually puts it 0.2 to 0.7 eV under the highest, and with nitrogen can put it further. Its conduction edge passes over up to as many empty levels that are spread over fewer than ten atoms.", "run_times": ["r²SCAN and HSE06 on the channel's crystal (8 atoms): 8 s on 16 vCPUs (Intel Xeon).", "melt, quench and vibrations of the glass with PET-MAD, 6 runs (103 atoms): 1,893 to 2,039 s each on 4 vCPUs (AMD EPYC).", "r²SCAN relaxation of the glass in the DFT code, 6 runs (103 atoms): 103 to 408 s each on 16 vCPUs (AMD EPYC).", "levels of the glass in the DFT code, once with HSE06 and twice with dielectric-dependent PBE0, 6 runs (103 atoms): 281 to 485 s each on 16 vCPUs (AMD EPYC).", "melt and quench of the insulator on the channel with PET-MAD, 10 runs (278 atoms): 634 to 1,672 s each on 16 vCPUs (AMD EPYC, Intel Xeon).", "r²SCAN relaxation of the stack in the DFT code, 10 runs (374 atoms): 178 to 445 s each on 16 vCPUs (AMD EPYC, Intel Xeon)."]}